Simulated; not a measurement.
{"material": "amorphous Hf₀.₉Dy₀.₁O₁.₉₅ on 4H-SiC", "family": "amorphous insulators on GaN and silicon carbide", "design": {"channel": "4H-SiC", "host": "Hf", "guest": "Dy", "share": 0.1, "nitrogen": 0}, "what": "one periodic stack of amorphous Hf₀.₉Dy₀.₁O₁.₉₅ and 4H-SiC(0001), with two interfaces", "formula": "Dy4Hf31C120H24O80Si120", "method": "Quenched from the melt with the learned potential PET-MAD, and partly relaxed in r²SCAN (our DFT code) with the channel's inner planes held. The barriers use this stack's line-up, HSE06 edges for the channel, and dielectric-dependent PBE0 edges for the vibrating glass. The channel is two mirrored halves, whose backs are capped with hydrogen and face each other across a gap.", "check_against_measurements": {"summary": "Barriers for holes were compared with 18 photoemission values from three groups, mostly of simple oxides on GaN. A change of insulator within one group's values was 0.63 eV off, against 1.03 eV for predicting no change, but among the metal oxides alone it was hardly better than predicting no change. Barriers for electrons failed the same check (1.6 eV off, no better than no change), and oxynitrides, the interface's own dipole and the other properties are unchecked.", "properties": {"barrier for holes": {"bar": "missed, with an error in a change of 0.63 eV, where 0.5 was allowed and predicting no change gives 1.03", "least_change_taken_as_resolved": "0.65 eV"}}, "failed": {"barrier for electrons": "an error in a change of 1.63 eV, against a bar of 0.50 and 1.60 for predicting no change"}}, "known_limit": "Against 12 measured cases on GaN and SiC, ten of this method's conduction edges were within about 0.8 eV, as often high as low. MgO's was about 3 eV too low, and that of an oxide of Al and Ti 1.5 eV too high. So a change in the barrier for electrons between insulators was no better than predicting none. Where our DFT code holds a lanthanide's 4f shell in the core, it uses pslibrary's PAW files with an added f projector. That projector was set by agreement with VASP, so a repeat in VASP isn't wholly independent.", "caveats": ["The learned potential treated Dy as Y. DFT has Dy with its 4f shell in the core, so the edges leave out any 4f levels.", "By our own rule, a cell is partly crystallised if its cations' strongest Bragg peak is over half a perfect crystal's. Glassy ones have 0.15 to 0.4 of it, and some lie between.", "The hybrid's gaps of these glasses can miss those of real films by about 2 eV either way. Silica's is 9.9 eV against a measured 8.9 (Afanas'ev and Stesmans, 2000), and MgO's barriers on GaN are 2.3 eV for holes and 0.1 for electrons, against a measured 1.2 and 2.8 (Supardan and colleagues, 2019)."], "against_photoemission": "This very pair wasn't compared. In the check's HfO₂ on 4H-SiC, the insulator's conduction edge over the channel's valence edge is 0.23 eV above one group's measured value, and the barrier for holes is 0.57 eV above one group's measured value. This design may miss by another amount.", "quench_ps": 13.8, "partly_crystallised": false, "strongest_bragg_peak_of_the_cations": 0.27, "barriers_ev": {"electrons": 0.29, "holes": 2.59}, "r2scan_gap_at_one_k_point_ev": 1.934, "largest_force_left_ev_angstrom": 0.043, "structure_from_learned_potential": {"lattice_angstrom": [[9.228, 5.328, 0.0], [-9.228, 5.328, 0.0], [0.0, 0.0, 46.432]], "sites_fractional": [["Si", 0.994, 0.5018, 0.5918], ["Si", 0.1631, 0.8295, 0.5912], ["Si", 0.9966, 0.0008, 0.5911], ["Si", 0.1603, 0.3324, 0.5908], ["Si", 0.3295, 0.6637, 0.5888], ["Si", 0.3306, 0.1693, 0.5924], ["Si", 0.4964, 0.4973, 0.591], ["Si", 0.6634, 0.8335, 0.5897], ["Si", 0.4931, 0.9958, 0.592], ["Si", 0.6632, 0.3325, 0.5896], ["Si", 0.8261, 0.6671, 0.5888], ["Si", 0.8261, 0.1671, 0.591], ["C", 0.1624, 0.6646, 0.5766], ["C", 0.3287, 0.9999, 0.5785], ["C", 0.1643, 0.1669, 0.5774], ["C", 0.33, 0.4969, 0.5772], ["C", 0.4962, 0.8329, 0.5765], ["C", 0.4964, 0.3325, 0.5771], ["C", 0.6598, 0.6649, 0.5761], ["C", 0.8305, 0.0017, 0.5771], ["C", 0.6596, 0.1628, 0.5772], ["C", 0.8293, 0.5005, 0.5764], ["C", 0.9981, 0.8338, 0.5775], ["C", 0.994, 0.3343, 0.5775], ["Si", 0.1655, 0.6661, 0.5361], ["Si", 0.3325, 0.0002, 0.5369], ["Si", 0.1664, 0.1666, 0.5366], ["Si", 0.3329, 0.4991, 0.5362], ["Si", 0.4995, 0.8338, 0.536], ["Si", 0.4991, 0.3332, 0.5363], ["Si", 0.665, 0.6659, 0.5358], ["Si", 0.8331, 0.0007, 0.5363], ["Si", 0.6652, 0.1654, 0.5363], ["Si", 0.8329, 0.5, 0.536], ["Si", 0.0003, 0.8338, 0.5364], ["Si", 0.9988, 0.3336, 0.5365], ["C", 0.1667, 0.5, 0.5225], ["C", 0.3333, 0.8333, 0.5225], ["C", 0.1667, 1.0, 0.5225], ["C", 0.3333, 0.3333, 0.5225], ["C", 0.5, 0.6667, 0.5225], ["C", 0.5, 0.1667, 0.5225], ["C", 0.6667, 0.5, 0.5225], ["C", 0.8333, 0.8333, 0.5225], ["C", 0.6667, 1.0, 0.5225], ["C", 0.8333, 0.3333, 0.5225], ["C", 0.0, 0.6667, 0.5225], ["C", 0.0, 0.1667, 0.5225], ["Si", 0.1667, 0.5, 0.4818], ["Si", 0.3333, 0.8333, 0.4818], ["Si", 0.1667, 1.0, 0.4818], ["Si", 0.3333, 0.3333, 0.4818], ["Si", 0.5, 0.6667, 0.4818], ["Si", 0.5, 0.1667, 0.4818], ["Si", 0.6667, 0.5, 0.4818], ["Si", 0.8333, 0.8333, 0.4818], ["Si", 0.6667, 1.0, 0.4818], ["Si", 0.8333, 0.3333, 0.4818], ["Si", 0.0, 0.6667, 0.4818], ["Si", 0.0, 0.1667, 0.4818], ["C", 0.1667, 0.6667, 0.4682], ["C", 0.3333, 0.0, 0.4682], ["C", 0.1667, 0.1667, 0.4682], ["C", 0.3333, 0.5, 0.4682], ["C", 0.5, 0.8333, 0.4682], ["C", 0.5, 0.3333, 0.4682], ["C", 0.6667, 0.6667, 0.4682], ["C", 0.8333, 0.0, 0.4682], ["C", 0.6667, 0.1667, 0.4682], ["C", 0.8333, 0.5, 0.4682], ["C", 0.0, 0.8333, 0.4682], ["C", 0.0, 0.3333, 0.4682], ["Si", 0.1667, 0.6667, 0.4275], ["Si", 0.3333, 0.0, 0.4275], ["Si", 0.1667, 0.1667, 0.4275], ["Si", 0.3333, 0.5, 0.4275], ["Si", 0.5, 0.8333, 0.4275], ["Si", 0.5, 0.3333, 0.4275], ["Si", 0.6667, 0.6667, 0.4275], ["Si", 0.8333, 0.0, 0.4275], ["Si", 0.6667, 0.1667, 0.4275], ["Si", 0.8333, 0.5, 0.4275], ["Si", 0.0, 0.8333, 0.4275], ["Si", 0.0, 0.3333, 0.4275], ["C", 1.0, 0.5, 0.4141], ["C", 0.1667, 0.8333, 0.4141], ["C", 0.0, 0.0, 0.4141], ["C", 0.1667, 0.3333, 0.4141], ["C", 0.3333, 0.6667, 0.4141], ["C", 0.3333, 0.1667, 0.4141], ["C", 0.5, 0.5, 0.4141], ["C", 0.6667, 0.8333, 0.4141], ["C", 0.5, 1.0, 0.4141], ["C", 0.6667, 0.3333, 0.4141], ["C", 0.8333, 0.6667, 0.4141], ["C", 0.8333, 0.1667, 0.4141], ["Si", 1.0, 0.5, 0.3733], ["Si", 0.1667, 0.8333, 0.3733], ["Si", 0.0, 0.0, 0.3733], ["Si", 0.1667, 0.3333, 0.3733], ["Si", 0.3333, 0.6667, 0.3733], ["Si", 0.3333, 0.1667, 0.3733], ["Si", 0.5, 0.5, 0.3733], ["Si", 0.6667, 0.8333, 0.3733], ["Si", 0.5, 1.0, 0.3733], ["Si", 0.6667, 0.3333, 0.3733], ["Si", 0.8333, 0.6667, 0.3733], ["Si", 0.8333, 0.1667, 0.3733], ["C", 0.1667, 0.6667, 0.3597], ["C", 0.3333, 0.0, 0.3597], ["C", 0.1667, 0.1667, 0.3597], ["C", 0.3333, 0.5, 0.3597], ["C", 0.5, 0.8333, 0.3597], ["C", 0.5, 0.3333, 0.3597], ["C", 0.6667, 0.6667, 0.3597], ["C", 0.8333, 0.0, 0.3597], ["C", 0.6667, 0.1667, 0.3597], ["C", 0.8333, 0.5, 0.3597], ["C", 0.0, 0.8333, 0.3597], ["C", 0.0, 0.3333, 0.3597], ["H", 0.1667, 0.6667, 0.3367], ["H", 0.3333, 0.0, 0.3367], ["H", 0.1667, 0.1667, 0.3367], ["H", 0.3333, 0.5, 0.3367], ["H", 0.5, 0.8333, 0.3367], ["H", 0.5, 0.3333, 0.3367], ["H", 0.6667, 0.6667, 0.3367], ["H", 0.8333, 0.0, 0.3367], ["H", 0.6667, 0.1667, 0.3367], ["H", 0.8333, 0.5, 0.3367], ["H", 0.0, 0.8333, 0.3367], ["H", 0.0, 0.3333, 0.3367], ["Si", 0.0034, 0.5071, 0.0006], ["Si", 0.1705, 0.8367, 0.001], ["Si", 0.0071, 0.9969, 0.0015], ["Si", 0.1648, 0.3323, 0.9998], ["Si", 0.3396, 0.6736, 0.9987], ["Si", 0.3368, 0.175, 0.9995], ["Si", 0.5022, 0.5072, 0.9988], ["Si", 0.673, 0.8394, 0.9983], ["Si", 0.5013, 0.0053, 0.9994], ["Si", 0.6695, 0.3379, 0.0008], ["Si", 0.8344, 0.6685, 0.0011], ["Si", 0.8366, 0.1748, 0.9989], ["C", 0.1723, 0.6708, 0.0135], ["C", 0.3357, 0.0062, 0.0133], ["C", 0.1696, 0.1691, 0.014], ["C", 0.3332, 0.5023, 0.0124], ["C", 0.5055, 0.8396, 0.0128], ["C", 0.5032, 0.3401, 0.0132], ["C", 0.6679, 0.6711, 0.0132], ["C", 0.8394, 0.0065, 0.012], ["C", 0.6688, 0.1695, 0.0132], ["C", 0.8349, 0.5024, 0.0144], ["C", 0.0024, 0.8312, 0.0152], ["C", 0.0016, 0.3376, 0.0133], ["Si", 0.1679, 0.6672, 0.0542], ["Si", 0.3337, 0.0013, 0.0541], ["Si", 0.1675, 0.1672, 0.0543], ["Si", 0.3333, 0.5005, 0.0536], ["Si", 0.5011, 0.8344, 0.0537], ["Si", 0.5005, 0.3348, 0.054], ["Si", 0.6664, 0.6673, 0.0539], ["Si", 0.834, 0.0013, 0.0535], ["Si", 0.6671, 0.1667, 0.054], ["Si", 0.8334, 0.5003, 0.0546], ["Si", 0.0004, 0.8327, 0.055], ["Si", 0.0001, 0.3338, 0.0541], ["C", 0.1667, 0.5, 0.0677], ["C", 0.3333, 0.8333, 0.0677], ["C", 0.1667, 1.0, 0.0677], ["C", 0.3333, 0.3333, 0.0677], ["C", 0.5, 0.6667, 0.0677], ["C", 0.5, 0.1667, 0.0677], ["C", 0.6667, 0.5, 0.0677], ["C", 0.8333, 0.8333, 0.0677], ["C", 0.6667, 1.0, 0.0677], ["C", 0.8333, 0.3333, 0.0677], ["C", 0.0, 0.6667, 0.0677], ["C", 0.0, 0.1667, 0.0677], ["Si", 0.1667, 0.5, 0.1085], ["Si", 0.3333, 0.8333, 0.1085], ["Si", 0.1667, 1.0, 0.1085], ["Si", 0.3333, 0.3333, 0.1085], ["Si", 0.5, 0.6667, 0.1085], ["Si", 0.5, 0.1667, 0.1085], ["Si", 0.6667, 0.5, 0.1085], ["Si", 0.8333, 0.8333, 0.1085], ["Si", 0.6667, 1.0, 0.1085], ["Si", 0.8333, 0.3333, 0.1085], ["Si", 0.0, 0.6667, 0.1085], ["Si", 0.0, 0.1667, 0.1085], ["C", 0.1667, 0.6667, 0.122], ["C", 0.3333, 0.0, 0.122], ["C", 0.1667, 0.1667, 0.122], ["C", 0.3333, 0.5, 0.122], ["C", 0.5, 0.8333, 0.122], ["C", 0.5, 0.3333, 0.122], ["C", 0.6667, 0.6667, 0.122], ["C", 0.8333, 0.0, 0.122], ["C", 0.6667, 0.1667, 0.122], ["C", 0.8333, 0.5, 0.122], ["C", 0.0, 0.8333, 0.122], ["C", 0.0, 0.3333, 0.122], ["Si", 0.1667, 0.6667, 0.1627], ["Si", 0.3333, 0.0, 0.1627], ["Si", 0.1667, 0.1667, 0.1627], ["Si", 0.3333, 0.5, 0.1627], ["Si", 0.5, 0.8333, 0.1627], ["Si", 0.5, 0.3333, 0.1627], ["Si", 0.6667, 0.6667, 0.1627], ["Si", 0.8333, 0.0, 0.1627], ["Si", 0.6667, 0.1667, 0.1627], ["Si", 0.8333, 0.5, 0.1627], ["Si", 0.0, 0.8333, 0.1627], ["Si", 0.0, 0.3333, 0.1627], ["C", 1.0, 0.5, 0.1761], ["C", 0.1667, 0.8333, 0.1761], ["C", 0.0, 0.0, 0.1761], ["C", 0.1667, 0.3333, 0.1761], ["C", 0.3333, 0.6667, 0.1761], ["C", 0.3333, 0.1667, 0.1761], ["C", 0.5, 0.5, 0.1761], ["C", 0.6667, 0.8333, 0.1761], ["C", 0.5, 1.0, 0.1761], ["C", 0.6667, 0.3333, 0.1761], ["C", 0.8333, 0.6667, 0.1761], ["C", 0.8333, 0.1667, 0.1761], ["Si", 1.0, 0.5, 0.2169], ["Si", 0.1667, 0.8333, 0.2169], ["Si", 0.0, 0.0, 0.2169], ["Si", 0.1667, 0.3333, 0.2169], ["Si", 0.3333, 0.6667, 0.2169], ["Si", 0.3333, 0.1667, 0.2169], ["Si", 0.5, 0.5, 0.2169], ["Si", 0.6667, 0.8333, 0.2169], ["Si", 0.5, 1.0, 0.2169], ["Si", 0.6667, 0.3333, 0.2169], ["Si", 0.8333, 0.6667, 0.2169], ["Si", 0.8333, 0.1667, 0.2169], ["C", 0.1667, 0.6667, 0.2305], ["C", 0.3333, 0.0, 0.2305], ["C", 0.1667, 0.1667, 0.2305], ["C", 0.3333, 0.5, 0.2305], ["C", 0.5, 0.8333, 0.2305], ["C", 0.5, 0.3333, 0.2305], ["C", 0.6667, 0.6667, 0.2305], ["C", 0.8333, 0.0, 0.2305], ["C", 0.6667, 0.1667, 0.2305], ["C", 0.8333, 0.5, 0.2305], ["C", 0.0, 0.8333, 0.2305], ["C", 0.0, 0.3333, 0.2305], ["H", 0.1667, 0.6667, 0.2535], ["H", 0.3333, 0.0, 0.2535], ["H", 0.1667, 0.1667, 0.2535], ["H", 0.3333, 0.5, 0.2535], ["H", 0.5, 0.8333, 0.2535], ["H", 0.5, 0.3333, 0.2535], ["H", 0.6667, 0.6667, 0.2535], ["H", 0.8333, 0.0, 0.2535], ["H", 0.6667, 0.1667, 0.2535], ["H", 0.8333, 0.5, 0.2535], ["H", 0.0, 0.8333, 0.2535], ["H", 0.0, 0.3333, 0.2535], ["O", 0.8655, 0.0693, 0.8951], ["Hf", 0.8988, 0.8138, 0.7659], ["Hf", 0.6019, 0.6717, 0.6535], ["O", 0.9676, 0.8995, 0.9142], ["Hf", 0.5584, 0.849, 0.7663], ["O", 0.1085, 0.8305, 0.7756], ["O", 0.3503, 0.2004, 0.9641], ["O", 0.4451, 0.5115, 0.6832], ["O", 0.8848, 0.0039, 0.6845], ["O", 0.4388, 0.6405, 0.8434], ["O", 0.5028, 0.8399, 0.9144], ["O", 0.5369, 0.3828, 0.7303], ["O", 0.8777, 0.5663, 0.9146], ["O", 0.6866, 0.7017, 0.8984], ["O", 0.3396, 0.1881, 0.6277], ["Hf", 0.0342, 0.2622, 0.8783], ["O", 0.1607, 0.8082, 0.6271], ["O", 0.8382, 0.6701, 0.7358], ["Hf", 0.8487, 0.3706, 0.9379], ["O", 0.7823, 0.9145, 0.7725], ["O", 0.0244, 0.6246, 0.8108], ["O", 0.7459, 0.8614, 0.8384], ["O", 0.916, 0.2143, 0.7349], ["Hf", 0.9976, 0.7646, 0.9381], ["Hf", 0.3374, 0.8009, 0.6509], ["O", 0.1691, 0.2138, 0.6756], ["O", 0.2171, 0.455, 0.7272], ["Hf", 0.7151, 0.5147, 0.7082], ["Hf", 0.3196, 0.3626, 0.9349], ["Hf", 0.2621, 0.6278, 0.8314], ["O", 0.348, 0.7428, 0.7433], ["O", 0.6428, 0.0109, 0.803], ["Dy", 0.0186, 0.4462, 0.7056], ["O", 0.5267, 0.6722, 0.7846], ["O", 0.3631, 0.8341, 0.7958], ["Hf", 0.4966, 0.1858, 0.935], ["O", 0.8389, 0.6701, 0.9662], ["Hf", 0.5151, 0.1943, 0.7193], ["O", 0.4928, 0.5162, 0.9633], ["Hf", 0.2018, 0.0781, 0.7763], ["O", 0.3573, 0.6949, 0.9637], ["Hf", 0.8484, 0.8816, 0.8786], ["O", 0.0576, 0.0005, 0.7436], ["O", 0.8441, 0.1948, 0.9627], ["O", 0.3671, 0.538, 0.9153], ["Hf", 0.1039, 0.8387, 0.8254], ["O", 0.2226, 0.6406, 0.6854], ["Hf", 0.3848, 0.6424, 0.7067], ["O", 0.7597, 0.3548, 0.7262], ["Hf", 0.4849, 0.0647, 0.7944], ["O", 0.6726, 0.3314, 0.9654], ["O", 0.6619, 0.8268, 0.6245], ["Hf", 0.6099, 0.665, 0.8221], ["O", 0.1477, 0.2331, 0.9082], ["O", 0.9056, 0.2593, 0.6782], ["O", 0.4687, 0.3366, 0.9133], ["O", 0.3608, 0.0149, 0.915], ["Dy", 0.9601, 0.0902, 0.9388], ["O", 0.3908, 0.105, 0.7599], ["O", 0.1526, 0.3089, 0.9646], ["O", 0.489, 0.0149, 0.964], ["Hf", 0.3794, 0.2985, 0.6643], ["Hf", 0.7633, 0.0522, 0.7082], ["O", 0.5832, 0.3272, 0.6785], ["Hf", 0.7371, 0.2795, 0.6591], ["O", 0.9942, 0.512, 0.9657], ["O", 0.2288, 0.2705, 0.78], ["O", 0.4974, 0.4951, 0.6273], ["O", 0.6668, 0.3276, 0.6244], ["Hf", 0.7998, 0.4996, 0.8187], ["O", 0.4966, 0.7771, 0.6723], ["Hf", 0.8001, 0.2787, 0.7624], ["O", 0.7938, 0.6662, 0.7991], ["Hf", 0.8563, 0.0424, 0.8101], ["O", 0.6784, 0.2796, 0.9106], ["O", 0.8226, 0.175, 0.6269], ["O", 0.8178, 0.6759, 0.6239], ["O", 0.1275, 0.4708, 0.8584], ["O", 0.6818, 0.841, 0.9632], ["Dy", 0.092, 0.9968, 0.6968], ["O", 0.6123, 0.0888, 0.7522], ["O", 0.2118, 0.5346, 0.7919], ["O", 0.9825, 0.5151, 0.6269], ["Hf", 0.9946, 0.1675, 0.6503], ["O", 0.9833, 0.3861, 0.9052], ["Hf", 0.9559, 0.6666, 0.6514], ["O", 0.076, 0.8056, 0.6807], ["O", 0.6318, 0.5029, 0.8408], ["O", 0.147, 0.3258, 0.6257], ["O", 0.6266, 0.1116, 0.6901], ["O", 0.3366, 0.126, 0.6954], ["Hf", 0.0398, 0.5796, 0.8827], ["O", 0.6882, 0.3045, 0.7971], ["O", 0.0092, 0.4904, 0.7546], ["O", 0.0148, 0.9695, 0.803], ["Hf", 0.1763, 0.6851, 0.7696], ["O", 0.8651, 0.4887, 0.6784], ["O", 0.9757, 0.8218, 0.8569], ["Hf", 0.5483, 0.7025, 0.931], ["O", 0.1467, 0.7219, 0.9145], ["O", 0.6147, 0.8493, 0.7246], ["Dy", 0.6697, 0.4722, 0.8885], ["O", 0.9351, 0.2439, 0.7902], ["O", 0.0198, 0.9757, 0.9673], ["Hf", 0.3428, 0.8423, 0.9344], ["O", 0.3277, 0.662, 0.6242], ["O", 0.9927, 0.0103, 0.6262], ["O", 0.7532, 0.6637, 0.6768], ["O", 0.1951, 0.7492, 0.8537], ["O", 0.2993, 0.036, 0.8145], ["O", 0.4746, 0.975, 0.6275], ["Hf", 0.1238, 0.3597, 0.7648], ["O", 0.1741, 0.834, 0.9655], ["O", 0.8534, 0.4844, 0.8593], ["O", 0.9829, 0.1416, 0.8438]]}, "structure_after_r2scan": {"lattice_angstrom": [[9.228, 5.328, 0.0], [-9.228, 5.328, 0.0], [0.0, 0.0, 46.432]], "sites_fractional": [["Si", 0.9947, 0.4997, 0.591], ["Si", 0.1633, 0.827, 0.5902], ["Si", 0.9984, 0.9983, 0.5904], ["Si", 0.1623, 0.331, 0.5904], ["Si", 0.329, 0.6618, 0.5888], ["Si", 0.3327, 0.1674, 0.5918], ["Si", 0.4983, 0.4963, 0.5906], ["Si", 0.6646, 0.8315, 0.5895], ["Si", 0.4926, 0.9921, 0.5921], ["Si", 0.6647, 0.33, 0.5898], ["Si", 0.8274, 0.6652, 0.5885], ["Si", 0.8286, 0.1646, 0.5907], ["C", 0.1629, 0.6624, 0.5761], ["C", 0.3296, 0.9981, 0.5783], ["C", 0.1658, 0.1654, 0.5772], ["C", 0.3313, 0.4959, 0.5772], ["C", 0.4969, 0.8305, 0.5768], ["C", 0.4985, 0.3312, 0.5771], ["C", 0.6616, 0.6637, 0.576], ["C", 0.8318, 0.9996, 0.577], ["C", 0.6607, 0.1603, 0.5776], ["C", 0.8296, 0.4984, 0.5763], ["C", 0.9985, 0.8315, 0.577], ["C", 0.9957, 0.3326, 0.5774], ["Si", 0.1655, 0.6656, 0.5359], ["Si", 0.3327, 0.9998, 0.5368], ["Si", 0.1668, 0.1664, 0.5364], ["Si", 0.3331, 0.499, 0.5362], ["Si", 0.4996, 0.8333, 0.5361], ["Si", 0.4996, 0.333, 0.5363], ["Si", 0.6653, 0.6657, 0.5357], ["Si", 0.8332, 0.0003, 0.5362], ["Si", 0.6652, 0.1647, 0.5365], ["Si", 0.8328, 0.4996, 0.5359], ["Si", 0.0002, 0.8334, 0.5361], ["Si", 0.9991, 0.3334, 0.5364], ["C", 0.1667, 0.5, 0.5225], ["C", 0.3333, 0.8333, 0.5225], ["C", 0.1667, 1.0, 0.5225], ["C", 0.3333, 0.3333, 0.5225], ["C", 0.5, 0.6667, 0.5225], ["C", 0.5, 0.1667, 0.5225], ["C", 0.6667, 0.5, 0.5225], ["C", 0.8333, 0.8333, 0.5225], ["C", 0.6667, 1.0, 0.5225], ["C", 0.8333, 0.3333, 0.5225], ["C", 0.0, 0.6667, 0.5225], ["C", 0.0, 0.1667, 0.5225], ["Si", 0.1667, 0.5, 0.4818], ["Si", 0.3333, 0.8333, 0.4818], ["Si", 0.1667, 1.0, 0.4818], ["Si", 0.3333, 0.3333, 0.4818], ["Si", 0.5, 0.6667, 0.4818], ["Si", 0.5, 0.1667, 0.4818], ["Si", 0.6667, 0.5, 0.4818], ["Si", 0.8333, 0.8333, 0.4818], ["Si", 0.6667, 1.0, 0.4818], ["Si", 0.8333, 0.3333, 0.4818], ["Si", 0.0, 0.6667, 0.4818], ["Si", 0.0, 0.1667, 0.4818], ["C", 0.1667, 0.6667, 0.4682], ["C", 0.3333, 0.0, 0.4682], ["C", 0.1667, 0.1667, 0.4682], ["C", 0.3333, 0.5, 0.4682], ["C", 0.5, 0.8333, 0.4682], ["C", 0.5, 0.3333, 0.4682], ["C", 0.6667, 0.6667, 0.4682], ["C", 0.8333, 0.0, 0.4682], ["C", 0.6667, 0.1667, 0.4682], ["C", 0.8333, 0.5, 0.4682], ["C", 0.0, 0.8333, 0.4682], ["C", 0.0, 0.3333, 0.4682], ["Si", 0.1667, 0.6667, 0.4275], ["Si", 0.3333, 0.0, 0.4275], ["Si", 0.1667, 0.1667, 0.4275], ["Si", 0.3333, 0.5, 0.4275], ["Si", 0.5, 0.8333, 0.4275], ["Si", 0.5, 0.3333, 0.4275], ["Si", 0.6667, 0.6667, 0.4275], ["Si", 0.8333, 0.0, 0.4275], ["Si", 0.6667, 0.1667, 0.4275], ["Si", 0.8333, 0.5, 0.4275], ["Si", 0.0, 0.8333, 0.4275], ["Si", 0.0, 0.3333, 0.4275], ["C", 1.0, 0.5, 0.4141], ["C", 0.1667, 0.8333, 0.4141], ["C", 0.0, 0.0, 0.4141], ["C", 0.1667, 0.3333, 0.4141], ["C", 0.3333, 0.6667, 0.4141], ["C", 0.3333, 0.1667, 0.4141], ["C", 0.5, 0.5, 0.4141], ["C", 0.6667, 0.8333, 0.4141], ["C", 0.5, 1.0, 0.4141], ["C", 0.6667, 0.3333, 0.4141], ["C", 0.8333, 0.6667, 0.4141], ["C", 0.8333, 0.1667, 0.4141], ["Si", 1.0, 0.5, 0.3733], ["Si", 0.1667, 0.8333, 0.3733], ["Si", 0.0, 0.0, 0.3733], ["Si", 0.1667, 0.3333, 0.3733], ["Si", 0.3333, 0.6667, 0.3733], ["Si", 0.3333, 0.1667, 0.3733], ["Si", 0.5, 0.5, 0.3733], ["Si", 0.6667, 0.8333, 0.3733], ["Si", 0.5, 1.0, 0.3733], ["Si", 0.6667, 0.3333, 0.3733], ["Si", 0.8333, 0.6667, 0.3733], ["Si", 0.8333, 0.1667, 0.3733], ["C", 0.1667, 0.6667, 0.3597], ["C", 0.3333, 0.0, 0.3597], ["C", 0.1667, 0.1667, 0.3597], ["C", 0.3333, 0.5, 0.3597], ["C", 0.5, 0.8333, 0.3597], ["C", 0.5, 0.3333, 0.3597], ["C", 0.6667, 0.6667, 0.3597], ["C", 0.8333, 0.0, 0.3597], ["C", 0.6667, 0.1667, 0.3597], ["C", 0.8333, 0.5, 0.3597], ["C", 0.0, 0.8333, 0.3597], ["C", 0.0, 0.3333, 0.3597], ["H", 0.1667, 0.6667, 0.3367], ["H", 0.3333, 0.0, 0.3367], ["H", 0.1667, 0.1667, 0.3367], ["H", 0.3333, 0.5, 0.3367], ["H", 0.5, 0.8333, 0.3367], ["H", 0.5, 0.3333, 0.3367], ["H", 0.6667, 0.6667, 0.3367], ["H", 0.8333, 0.0, 0.3367], ["H", 0.6667, 0.1667, 0.3367], ["H", 0.8333, 0.5, 0.3367], ["H", 0.0, 0.8333, 0.3367], ["H", 0.0, 0.3333, 0.3367], ["Si", 0.0035, 0.5057, 0.0007], ["Si", 0.1707, 0.8351, 0.0011], ["Si", 0.0072, 0.9945, 0.0013], ["Si", 0.1644, 0.3302, 0.9998], ["Si", 0.3391, 0.6714, 0.9988], ["Si", 0.3367, 0.1729, 0.9995], ["Si", 0.5018, 0.505, 0.9989], ["Si", 0.6725, 0.8373, 0.998], ["Si", 0.5013, 0.0035, 0.9995], ["Si", 0.6694, 0.3361, 0.0009], ["Si", 0.834, 0.6665, 0.0008], ["Si", 0.8361, 0.1728, 0.9993], ["C", 0.1722, 0.6694, 0.0135], ["C", 0.3358, 0.0047, 0.0132], ["C", 0.1693, 0.1671, 0.0138], ["C", 0.3329, 0.5005, 0.0123], ["C", 0.5054, 0.8379, 0.0125], ["C", 0.5032, 0.3384, 0.013], ["C", 0.668, 0.6696, 0.0129], ["C", 0.8393, 0.0044, 0.0117], ["C", 0.6684, 0.1679, 0.0132], ["C", 0.8347, 0.5011, 0.0142], ["C", 0.0022, 0.8293, 0.015], ["C", 0.0018, 0.3365, 0.0132], ["Si", 0.1678, 0.6669, 0.0541], ["Si", 0.3336, 0.001, 0.0541], ["Si", 0.1674, 0.1667, 0.0543], ["Si", 0.333, 0.5001, 0.0536], ["Si", 0.5011, 0.8341, 0.0536], ["Si", 0.5005, 0.3345, 0.054], ["Si", 0.6664, 0.667, 0.0538], ["Si", 0.834, 0.0009, 0.0535], ["Si", 0.667, 0.1664, 0.0541], ["Si", 0.8333, 0.5001, 0.0545], ["Si", 0.0003, 0.8322, 0.0549], ["Si", 0.0003, 0.3338, 0.0541], ["C", 0.1667, 0.5, 0.0677], ["C", 0.3333, 0.8333, 0.0677], ["C", 0.1667, 1.0, 0.0677], ["C", 0.3333, 0.3333, 0.0677], ["C", 0.5, 0.6667, 0.0677], ["C", 0.5, 0.1667, 0.0677], ["C", 0.6667, 0.5, 0.0677], ["C", 0.8333, 0.8333, 0.0677], ["C", 0.6667, 1.0, 0.0677], ["C", 0.8333, 0.3333, 0.0677], ["C", 0.0, 0.6667, 0.0677], ["C", 0.0, 0.1667, 0.0677], ["Si", 0.1667, 0.5, 0.1085], ["Si", 0.3333, 0.8333, 0.1085], ["Si", 0.1667, 1.0, 0.1085], ["Si", 0.3333, 0.3333, 0.1085], ["Si", 0.5, 0.6667, 0.1085], ["Si", 0.5, 0.1667, 0.1085], ["Si", 0.6667, 0.5, 0.1085], ["Si", 0.8333, 0.8333, 0.1085], ["Si", 0.6667, 1.0, 0.1085], ["Si", 0.8333, 0.3333, 0.1085], ["Si", 0.0, 0.6667, 0.1085], ["Si", 0.0, 0.1667, 0.1085], ["C", 0.1667, 0.6667, 0.122], ["C", 0.3333, 0.0, 0.122], ["C", 0.1667, 0.1667, 0.122], ["C", 0.3333, 0.5, 0.122], ["C", 0.5, 0.8333, 0.122], ["C", 0.5, 0.3333, 0.122], ["C", 0.6667, 0.6667, 0.122], ["C", 0.8333, 0.0, 0.122], ["C", 0.6667, 0.1667, 0.122], ["C", 0.8333, 0.5, 0.122], ["C", 0.0, 0.8333, 0.122], ["C", 0.0, 0.3333, 0.122], ["Si", 0.1667, 0.6667, 0.1627], ["Si", 0.3333, 0.0, 0.1627], ["Si", 0.1667, 0.1667, 0.1627], ["Si", 0.3333, 0.5, 0.1627], ["Si", 0.5, 0.8333, 0.1627], ["Si", 0.5, 0.3333, 0.1627], ["Si", 0.6667, 0.6667, 0.1627], ["Si", 0.8333, 0.0, 0.1627], ["Si", 0.6667, 0.1667, 0.1627], ["Si", 0.8333, 0.5, 0.1627], ["Si", 0.0, 0.8333, 0.1627], ["Si", 0.0, 0.3333, 0.1627], ["C", 1.0, 0.5, 0.1761], ["C", 0.1667, 0.8333, 0.1761], ["C", 0.0, 0.0, 0.1761], ["C", 0.1667, 0.3333, 0.1761], ["C", 0.3333, 0.6667, 0.1761], ["C", 0.3333, 0.1667, 0.1761], ["C", 0.5, 0.5, 0.1761], ["C", 0.6667, 0.8333, 0.1761], ["C", 0.5, 1.0, 0.1761], ["C", 0.6667, 0.3333, 0.1761], ["C", 0.8333, 0.6667, 0.1761], ["C", 0.8333, 0.1667, 0.1761], ["Si", 1.0, 0.5, 0.2169], ["Si", 0.1667, 0.8333, 0.2169], ["Si", 0.0, 0.0, 0.2169], ["Si", 0.1667, 0.3333, 0.2169], ["Si", 0.3333, 0.6667, 0.2169], ["Si", 0.3333, 0.1667, 0.2169], ["Si", 0.5, 0.5, 0.2169], ["Si", 0.6667, 0.8333, 0.2169], ["Si", 0.5, 1.0, 0.2169], ["Si", 0.6667, 0.3333, 0.2169], ["Si", 0.8333, 0.6667, 0.2169], ["Si", 0.8333, 0.1667, 0.2169], ["C", 0.1667, 0.6667, 0.2305], ["C", 0.3333, 0.0, 0.2305], ["C", 0.1667, 0.1667, 0.2305], ["C", 0.3333, 0.5, 0.2305], ["C", 0.5, 0.8333, 0.2305], ["C", 0.5, 0.3333, 0.2305], ["C", 0.6667, 0.6667, 0.2305], ["C", 0.8333, 0.0, 0.2305], ["C", 0.6667, 0.1667, 0.2305], ["C", 0.8333, 0.5, 0.2305], ["C", 0.0, 0.8333, 0.2305], ["C", 0.0, 0.3333, 0.2305], ["H", 0.1667, 0.6667, 0.2535], ["H", 0.3333, 0.0, 0.2535], ["H", 0.1667, 0.1667, 0.2535], ["H", 0.3333, 0.5, 0.2535], ["H", 0.5, 0.8333, 0.2535], ["H", 0.5, 0.3333, 0.2535], ["H", 0.6667, 0.6667, 0.2535], ["H", 0.8333, 0.0, 0.2535], ["H", 0.6667, 0.1667, 0.2535], ["H", 0.8333, 0.5, 0.2535], ["H", 0.0, 0.8333, 0.2535], ["H", 0.0, 0.3333, 0.2535], ["O", 0.8585, 0.0558, 0.896], ["Hf", 0.9154, 0.8, 0.7656], ["Hf", 0.6204, 0.6704, 0.6526], ["O", 0.9719, 0.8932, 0.9133], ["Hf", 0.577, 0.8393, 0.7651], ["O", 0.1218, 0.8136, 0.7762], ["O", 0.3501, 0.1964, 0.9638], ["O", 0.4716, 0.5053, 0.6835], ["O", 0.9023, 0.9971, 0.6843], ["O", 0.4394, 0.6145, 0.8415], ["O", 0.5026, 0.8315, 0.9142], ["O", 0.5509, 0.3703, 0.7304], ["O", 0.8823, 0.5605, 0.9145], ["O", 0.6902, 0.6959, 0.8974], ["O", 0.3459, 0.1843, 0.6273], ["Hf", 0.0291, 0.2426, 0.8796], ["O", 0.1589, 0.803, 0.6258], ["O", 0.8536, 0.6611, 0.7349], ["Hf", 0.8484, 0.3648, 0.9389], ["O", 0.802, 0.9042, 0.7716], ["O", 0.0431, 0.6103, 0.8116], ["O", 0.7503, 0.8418, 0.837], ["O", 0.9347, 0.2065, 0.7346], ["Hf", 0.0004, 0.7602, 0.9385], ["Hf", 0.3304, 0.7948, 0.6515], ["O", 0.1853, 0.2057, 0.6748], ["O", 0.2307, 0.4391, 0.7262], ["Hf", 0.7266, 0.5043, 0.7075], ["Hf", 0.3199, 0.3571, 0.9354], ["Hf", 0.2567, 0.5984, 0.8326], ["O", 0.3639, 0.7277, 0.7418], ["O", 0.665, 0.0049, 0.802], ["Dy", 0.0312, 0.4376, 0.7057], ["O", 0.5479, 0.6619, 0.783], ["O", 0.3898, 0.8314, 0.7921], ["Hf", 0.4974, 0.1823, 0.9351], ["O", 0.8384, 0.6666, 0.9657], ["Hf", 0.5312, 0.1842, 0.7191], ["O", 0.4928, 0.5125, 0.9631], ["Hf", 0.2187, 0.0641, 0.7762], ["O", 0.3562, 0.6906, 0.9637], ["Hf", 0.8571, 0.877, 0.8778], ["O", 0.0788, 0.9842, 0.7429], ["O", 0.8426, 0.1908, 0.9629], ["O", 0.3679, 0.5314, 0.915], ["Hf", 0.1171, 0.8256, 0.8262], ["O", 0.229, 0.6226, 0.6852], ["Hf", 0.3958, 0.6288, 0.705], ["O", 0.7769, 0.3479, 0.7267], ["Hf", 0.5031, 0.054, 0.7939], ["O", 0.6728, 0.3291, 0.9653], ["O", 0.6667, 0.8237, 0.6244], ["Hf", 0.6157, 0.6464, 0.8213], ["O", 0.146, 0.2213, 0.9089], ["O", 0.9194, 0.2518, 0.678], ["O", 0.4701, 0.3332, 0.913], ["O", 0.3665, 0.0116, 0.9143], ["Dy", 0.9535, 0.0823, 0.9398], ["O", 0.408, 0.0924, 0.7594], ["O", 0.1511, 0.3049, 0.9645], ["O", 0.4906, 0.0126, 0.9639], ["Hf", 0.3959, 0.2919, 0.6639], ["Hf", 0.7811, 0.0478, 0.7075], ["O", 0.5987, 0.3191, 0.6786], ["Hf", 0.7523, 0.2747, 0.6579], ["O", 0.9953, 0.5116, 0.9655], ["O", 0.2484, 0.2577, 0.7784], ["O", 0.5043, 0.4959, 0.6269], ["O", 0.6708, 0.3227, 0.6247], ["Hf", 0.8137, 0.4888, 0.8193], ["O", 0.4993, 0.7632, 0.6712], ["Hf", 0.8195, 0.2692, 0.7624], ["O", 0.8115, 0.6546, 0.799], ["Hf", 0.8712, 0.0271, 0.8096], ["O", 0.6805, 0.2756, 0.9106], ["O", 0.8307, 0.1705, 0.6269], ["O", 0.8199, 0.6717, 0.6239], ["O", 0.1237, 0.4461, 0.8589], ["O", 0.6826, 0.839, 0.9626], ["Dy", 0.1102, 0.9883, 0.6959], ["O", 0.6327, 0.0809, 0.7515], ["O", 0.23, 0.5238, 0.7914], ["O", 0.98, 0.5092, 0.6265], ["Hf", 0.009, 0.1632, 0.65], ["O", 0.9831, 0.3729, 0.9062], ["Hf", 0.9611, 0.6612, 0.6512], ["O", 0.1113, 0.8017, 0.6784], ["O", 0.6406, 0.4864, 0.84], ["O", 0.1512, 0.3232, 0.6254], ["O", 0.6434, 0.1059, 0.6894], ["O", 0.3527, 0.1169, 0.6949], ["Hf", 0.0446, 0.5668, 0.8846], ["O", 0.7098, 0.297, 0.7972], ["O", 0.028, 0.4801, 0.7546], ["O", 0.0321, 0.9595, 0.8026], ["Hf", 0.1975, 0.6748, 0.7693], ["O", 0.8791, 0.4827, 0.6787], ["O", 0.9823, 0.8073, 0.8563], ["Hf", 0.5506, 0.696, 0.9306], ["O", 0.1511, 0.7179, 0.9147], ["O", 0.6353, 0.8454, 0.7236], ["Dy", 0.6745, 0.4672, 0.8886], ["O", 0.9558, 0.2293, 0.79], ["O", 0.0192, 0.9702, 0.9669], ["Hf", 0.3471, 0.8401, 0.9348], ["O", 0.3203, 0.6584, 0.6241], ["O", 0.9977, 0.005, 0.6256], ["O", 0.7756, 0.6607, 0.6765], ["O", 0.2053, 0.7322, 0.8543], ["O", 0.3151, 0.0201, 0.814], ["O", 0.4707, 0.9665, 0.6277], ["Hf", 0.1426, 0.3477, 0.7639], ["O", 0.1758, 0.8324, 0.9654], ["O", 0.8638, 0.4774, 0.8601], ["O", 0.9833, 0.1074, 0.8467]]}, "definitions": "The barrier for holes is the channel's valence edge less the insulator's, and that for electrons is the insulator's conduction edge less the channel's. By our own rule, the glass's valence edge passes over one filled level for every 20 anions, which in oxides usually puts it 0.2 to 0.7 eV under the highest, and with nitrogen can put it further. Its conduction edge passes over up to as many empty levels that are spread over fewer than ten atoms.", "run_times": ["r²SCAN and HSE06 on the channel's crystal in our DFT code (8 atoms): 8 s on 16 vCPUs (Intel Xeon).", "melt, quench and vibrations of the glass with PET-MAD, 6 runs (103 atoms): 875 to 1,876 s each on 4 vCPUs (AMD EPYC, Intel Xeon).", "r²SCAN relaxation of the glass in our DFT code, 6 runs (103 atoms): 170 to 494 s each on 16 vCPUs (AMD EPYC, Intel Xeon).", "levels of the glass in our DFT code, once with HSE06 and twice with dielectric-dependent PBE0, 6 runs (103 atoms): 437 to 1,045 s each on 16 vCPUs (AMD EPYC, Intel Xeon).", "melt and quench of the insulator on the channel with PET-MAD, 10 runs (283 atoms): 906 to 2,776 s each on 16 vCPUs (AMD EPYC, Intel Xeon).", "r²SCAN relaxation of the stack in our DFT code, 10 runs (379 atoms): 238 to 1,894 s each on 16 vCPUs (AMD EPYC, Intel Xeon)."]}